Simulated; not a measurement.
{"guest": "F", "face": "Mo(321)", "about": "F on the face and between the atoms under it. That bears on whether it gathers at the face of a growing film of Mo, or is buried in it. The face was cut from the crystal with a = 3.15 Å. It has narrow (110) terraces, between close-packed steps.", "coverage": "1 F atom in the cell, or 1.8 on each nm²", "method": "Plane-wave PAW DFT in VASP 6.6.1, with its usual datasets at 450 eV. rev-vdW-DF2 made the structures, from the proposals of the learned potential PET-MAD. RPBE, BEEF-vdW and r²SCAN+rVV10 are single points on those, with all lengths scaled to each one's own lattice. The face is an ideal one, in a small cell with no other defect, and energies are electronic unless they say otherwise. The slab is Mo39, 9.9 Å thick with its lowest 12 atoms held, in a cell of 0.56 nm² by 23.6 Å. Its k-mesh is 3×3 for structures and 4×5 shifted for energies, which are extrapolated from a Gaussian smearing of 0.2 eV, and have a dipole correction. The slab's runs have no spin, and each state was tested for a magnet from one start in rev-vdW-DF2. Against rev-vdW-DF2's, lengths are +0.9% in RPBE, +0.6% in BEEF-vdW, +0.0% in r²SCAN+rVV10. A depth is measured from the surface that a ball of radius 4 Å traces as it rolls over the film's nuclei. An atom is on the face where that is negative, shallow down to 2.15 Å, and deep from there to 4.3 Å.", "search": "PET-MAD relaxed 224 starts of the atom, on the face and under it, and found 26 minima that leave the other atoms on their sites. DFT relaxed the lowest few of each zone, and also started in up to three shallow holes where PET-MAD has no minimum. A zone's state is the lowest that ended there. Any structure in which whole planes of the film had slid was set aside, even if lower, since these values are for the unfaulted film. PET-MAD then tried 63 bands between near minima, and 48 pushes of the atom. A top is the highest saddle that DFT converged on the lowest route that was found between two states, and was followed down on both sides. A route may begin at any site on the face whose depth is less than −0.8 Å, since moves along the face are taken to be easier. A lower state or route may exist, and a hop this near the face needn't have the bulk's barrier. Last, as a test, each buried state with a film atom over 0.6 Å off its clean site was shaken at random, by about 0.08 Å an atom, and relaxed again. One such shake can miss an unstable state.", "known_errors": ["Our check against measurements, mostly quoted ones, had only lone atoms in pure metals, with no halogen and only two on a lattice site. It added the interstitials' zero-point energies. For the deepest H's energy against the enthalpy of solution in the bulk, in 14 cases (H), rev-vdW-DF2 was off by a mean 0.11 eV (24% of their mean size), and by 21% in the changes between them, which met our mark. The first figure is 42% in RPBE, 52% in BEEF-vdW and 23% in r²SCAN+rVV10. For the face's state against the deepest, beside the enthalpy of segregation, in 15 cases (C, S, Si and H), rev-vdW-DF2 was off by a mean 0.29 eV (23% of their mean size), and by 56% in the changes between them, which missed our mark. The first figure is 25% in RPBE, 25% in BEEF-vdW and 30% in r²SCAN+rVV10. Those on a lattice site were off by 0.70 eV (50%) and 0.75 eV (79%), against measurements that we had marked beforehand as weak.", "For the barriers against measured ones, most of which are of diffusion in the bulk and were set beside the inner hop's, in 15 cases (C, H, N and O), rev-vdW-DF2 was off by a mean 0.24 eV (18% of their mean size), and by 34% in the changes between them, which missed our mark. The first figure is 17% in RPBE, 19% in BEEF-vdW and 19% in r²SCAN+rVV10.", "In random samples, the differences between a case's states and tops moved by a mean 0.01 eV (1% of their mean size) and at most 0.10 eV, in 174 cases, with two more k-points each way in rev-vdW-DF2. Lone atoms' formation energies then moved by a mean 0.01 eV (1% of their mean size) and at most 0.14 eV, in 171 cases. The Bader charges' grid wasn't tested.", "Our DFT code, a second code with its own datasets, differed on the energies between states and tops by a mean 0.02 eV (1% of their mean size) and at most 0.14 eV, in 122 cases, and in r²SCAN+rVV10 by a mean 0.02 eV (1% of their mean size) and at most 0.15 eV, in 122 cases. It didn't repeat the formation energies.", "On lattice sites, a larger slab moved those differences in rev-vdW-DF2 by a mean 0.11 eV (13% of their mean size) and at most 0.53 eV, in 18 cases, and the formation energies by a mean 0.09 eV (5% of their mean size) and at most 0.59 eV, in 20 cases.", "Between the atoms, a larger slab moved those differences in rev-vdW-DF2 by a mean 0.08 eV (4% of their mean size) and at most 0.37 eV, in 9 cases, and the formation energies by a mean 0.05 eV (4% of their mean size) and at most 0.20 eV, in 9 cases.", "With three times the starts, on the same potential, 1 of 119 states and 1 of 15 tops were new or over 0.05 eV lower."], "states": {"on the face": {"formation_energy_eV": {"from": "HF less ½ H2, in the gas", "rev-vdW-DF2": -1.96, "RPBE": -1.71, "BEEF-vdW": -1.93, "r²SCAN+rVV10": -2.18, "range": "0.47 eV, 24% of their mean size", "signs": "agree"}, "in_rev-vdW-DF2": {"depth_Å": -1.82, "height_over_the_clean_face's_outermost_atoms_Å": 1.64, "nearest_neighbours_Å": {"Mo": [2.11, 2.11]}, "bader_charge_e": -0.7, "largest_move_of_a_film_atom_Å": 0.11, "strain_energy_of_the_film_without_its_guests_on_the_structures_mesh_eV": 0.1, "wavenumbers_cm-1": "121 236 416", "it_and_its_neighbours_Å": "F 0.00 0.00 1.64; Mo -1.42 -0.18 0.09; Mo 1.37 -0.23 0.05"}}, "shallow": {"formation_energy_eV": {"from": "HF less ½ H2, in the gas", "rev-vdW-DF2": 3.39, "RPBE": 3.93, "BEEF-vdW": 3.58, "r²SCAN+rVV10": 3.42, "range": "0.54 eV, 15% of their mean size", "signs": "agree"}, "energy_over_that_on_the_face_eV": {"rev-vdW-DF2": 5.35, "RPBE": 5.64, "BEEF-vdW": 5.51, "r²SCAN+rVV10": 5.6, "range": "0.29 eV, 5% of their mean size", "signs": "agree"}, "in_rev-vdW-DF2": {"depth_Å": 1.81, "height_over_the_clean_face's_outermost_atoms_Å": -2.36, "nearest_neighbours_Å": {"Mo": [2.14, 2.23, 2.24, 2.37, 2.38]}, "bader_charge_e": -0.8, "largest_move_of_a_film_atom_Å": 1.26, "strain_energy_of_the_film_without_its_guests_on_the_structures_mesh_eV": 2.54, "wavenumbers_cm-1": "181 285 342", "it_and_its_neighbours_Å": "F 0.00 0.00 -2.36; Mo -0.13 0.37 -0.26; Mo -1.43 -0.31 -4.04; Mo 1.45 -0.31 -4.04; Mo 0.48 -2.32 -2.23; Mo 0.46 2.19 -3.16"}}, "deep": {"formation_energy_eV": {"from": "HF less ½ H2, in the gas", "rev-vdW-DF2": 3.98, "RPBE": 4.45, "BEEF-vdW": 4.14, "r²SCAN+rVV10": 3.95, "range": "0.50 eV, 12% of their mean size", "signs": "agree"}, "energy_over_that_on_the_face_eV": {"rev-vdW-DF2": 5.94, "RPBE": 6.17, "BEEF-vdW": 6.06, "r²SCAN+rVV10": 6.13, "range": "0.23 eV, 4% of their mean size", "signs": "agree"}, "in_rev-vdW-DF2": {"depth_Å": 3.57, "height_over_the_clean_face's_outermost_atoms_Å": -4.46, "nearest_neighbours_Å": {"Mo": [2.05, 2.05, 2.05, 2.06]}, "bader_charge_e": -0.81, "largest_move_of_a_film_atom_Å": 0.46, "strain_energy_of_the_film_without_its_guests_on_the_structures_mesh_eV": 2.08, "wavenumbers_cm-1": "335 509 538", "it_and_its_neighbours_Å": "F 0.00 0.00 -4.46; Mo 0.57 -0.92 -2.73; Mo 1.51 1.34 -4.81; Mo -1.51 1.32 -4.88; Mo -0.55 -1.47 -5.79"}}}, "barriers": {"rates": "By transition-state theory for one atom, at kT/h over the highest in free energy of the top and the two states, with no tunnelling or count of equivalent paths. Only that atom vibrates, harmonically and as in rev-vdW-DF2, with modes under 50 cm⁻¹ raised to that. At a top it has the two modes across its own motion.", "°C": [200, 300, 400], "from the face to the shallow state": {"route": "PET-MAD's route has 2 saddles, of which DFT tried the highest 2. DFT tried the tops of 3 routes.", "inward": {"barrier_eV": {"rev-vdW-DF2": 5.71, "RPBE": 5.98, "BEEF-vdW": 5.84, "r²SCAN+rVV10": 5.92, "range": "0.27 eV, 5% of their mean size"}, "rev-vdW-DF2_zero_point_change_to_the_top_eV": 0.0, "rev-vdW-DF2_prefactor_at_300_°C_per_s": "2.3e+12", "log10_rate_constant_per_s": {"rev-vdW-DF2": [-48.5, -37.9, -30.4], "RPBE": [-51.4, -40.3, -32.4], "BEEF-vdW": [-49.9, -39.1, -31.4], "r²SCAN+rVV10": [-50.7, -39.7, -32.0], "range": [2.9, 2.4, 2.0]}}, "outward": {"barrier_eV": {"rev-vdW-DF2": 0.36, "RPBE": 0.34, "BEEF-vdW": 0.34, "r²SCAN+rVV10": 0.32, "range": "0.04 eV, 12% of their mean size"}, "rev-vdW-DF2_zero_point_change_to_the_top_eV": 0.0, "rev-vdW-DF2_prefactor_at_300_°C_per_s": "3.2e+12", "log10_rate_constant_per_s": {"rev-vdW-DF2": [8.7, 9.3, 9.8], "RPBE": [8.9, 9.5, 10.0], "BEEF-vdW": [8.9, 9.5, 10.0], "r²SCAN+rVV10": [9.1, 9.7, 10.1], "range": [0.4, 0.4, 0.3]}}, "top_in_rev-vdW-DF2": {"depth_Å": 1.31, "height_over_the_clean_face's_outermost_atoms_Å": -2.37, "nearest_neighbours_Å": {"Mo": [2.06, 2.08, 2.14, 2.18]}, "bader_charge_e": -0.82, "largest_move_of_a_film_atom_Å": 0.73, "strain_energy_of_the_film_without_its_guests_on_the_structures_mesh_eV": 2.2, "wavenumbers_cm-1": "335 485", "it_and_its_neighbours_Å": "F 0.00 0.00 -2.37; Mo -1.28 -0.27 -0.77; Mo 0.88 -0.67 -4.13; Mo -0.15 1.97 -3.19; Mo 1.86 -0.15 -1.25"}, "minima_on_its_two_sides_in_rev-vdW-DF2": {"outer": {"is": "shallow", "depth_Å": 1.31, "eV_against_the_top_on_the_structures_mesh": -0.27}, "inner": {"is": "shallow", "depth_Å": 1.82, "eV_against_the_top_on_the_structures_mesh": -0.37}}}, "from the shallow state to the deep state": {"route": "PET-MAD's route has 5 saddles, of which DFT tried the highest 4. DFT tried the tops of 3 routes.", "inward": {"barrier_eV": {"rev-vdW-DF2": 0.84, "RPBE": 0.72, "BEEF-vdW": 0.75, "r²SCAN+rVV10": 0.74, "range": "0.12 eV, 16% of their mean size"}, "rev-vdW-DF2_zero_point_change_to_the_top_eV": 0.01, "rev-vdW-DF2_prefactor_at_300_°C_per_s": "2.8e+12", "log10_rate_constant_per_s": {"rev-vdW-DF2": [3.4, 5.0, 6.1], "RPBE": [4.6, 6.0, 6.9], "BEEF-vdW": [4.4, 5.8, 6.8], "r²SCAN+rVV10": [4.4, 5.8, 6.8], "range": [1.2, 1.0, 0.8]}}, "outward": {"barrier_eV": {"rev-vdW-DF2": 0.25, "RPBE": 0.2, "BEEF-vdW": 0.19, "r²SCAN+rVV10": 0.21, "range": "0.06 eV, 28% of their mean size"}, "rev-vdW-DF2_zero_point_change_to_the_top_eV": -0.03, "rev-vdW-DF2_prefactor_at_300_°C_per_s": "7.9e+12", "log10_rate_constant_per_s": {"rev-vdW-DF2": [10.5, 11.0, 11.3], "RPBE": [11.0, 11.4, 11.6], "BEEF-vdW": [11.1, 11.4, 11.7], "r²SCAN+rVV10": [10.9, 11.2, 11.5], "range": [0.6, 0.4, 0.4]}}, "top_in_rev-vdW-DF2": {"depth_Å": 3.01, "height_over_the_clean_face's_outermost_atoms_Å": -3.59, "nearest_neighbours_Å": {"Mo": [2.02, 2.03, 2.11, 2.31, 2.41]}, "bader_charge_e": -0.83, "largest_move_of_a_film_atom_Å": 0.65, "strain_energy_of_the_film_without_its_guests_on_the_structures_mesh_eV": 2.4, "wavenumbers_cm-1": "365 585", "it_and_its_neighbours_Å": "F 0.00 0.00 -3.59; Mo 1.42 -0.21 -5.01; Mo -0.62 0.43 -1.70; Mo -1.62 -0.19 -4.92; Mo 0.40 -2.20 -3.03; Mo 0.39 2.36 -3.94"}, "minima_on_its_two_sides_in_rev-vdW-DF2": {"outer": {"is": "deep", "depth_Å": 3.3, "eV_against_the_top_on_the_structures_mesh": -0.22}, "inner": {"is": "deep", "depth_Å": 2.91, "eV_against_the_top_on_the_structures_mesh": -0.13}}}}, "notes_on_the_results": {"doubts": ["The shallow state has one of the film's atoms 1.3 Å off its site, so its energy includes that rearrangement."]}, "run_times": ["rev-vdW-DF2 single points on a crystal at several volumes in VASP (1 atoms): 353 s on 16 vCPUs (AMD EPYC).", "RPBE single points on a crystal at several volumes in VASP (1 atoms): 25 s on 16 vCPUs (AMD EPYC).", "BEEF-vdW single points on a crystal at several volumes in VASP (1 atoms): 420 s on 16 vCPUs (AMD EPYC).", "r²SCAN+rVV10 single points on a crystal at several volumes in VASP (1 atoms): 94 s on 16 vCPUs (AMD EPYC).", "a search with the learned potential PET-MAD, 6 runs (39 to 40 atoms): 21 to 1,327 s each on 16 vCPUs (AMD EPYC, Intel Xeon).", "rev-vdW-DF2 relaxation of a slab in VASP, with the learned potential PET-MAD choosing the steps, 14 runs (39 to 40 atoms): 368 to 3,965 s each on 16 vCPUs (AMD EPYC, Intel Xeon).", "rev-vdW-DF2 single point on a slab in VASP, with Bader's charges by critic2, 8 runs (39 to 40 atoms): 361 to 945 s each on 16 vCPUs (AMD EPYC, Intel Xeon).", "RPBE, BEEF-vdW and r²SCAN+rVV10 single points on a slab in VASP, 6 runs (39 to 40 atoms): 1,740 to 4,233 s each on 16 vCPUs (AMD EPYC, Intel Xeon).", "rev-vdW-DF2 test for spin in VASP (39 atoms): 1,044 s on 16 vCPUs (AMD EPYC).", "rev-vdW-DF2 test for spin, force constants of a guest, and single point without it in VASP, 5 runs (40 atoms): 1,958 to 3,340 s each on 16 vCPUs (AMD EPYC, Intel Xeon).", "rev-vdW-DF2 search for a saddle in VASP, with the learned potential PET-MAD choosing the steps, 10 runs (40 atoms): 952 to 3,466 s each on 16 vCPUs (AMD EPYC, Intel Xeon).", "rev-vdW-DF2 relaxations from a saddle's two sides in VASP, with the learned potential PET-MAD choosing the steps, 2 runs (40 atoms): 2,083 to 7,097 s each on 16 vCPUs (AMD EPYC).", "rev-vdW-DF2 relaxation of a molecule, and its single points in four functionals, in VASP, 2 runs (2 atoms): 132 to 278 s each on 16 vCPUs (AMD EPYC, Intel Xeon)."]}